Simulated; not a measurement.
{"material": "amorphous Nb₂Ti₂O₉ on InGaAs₂", "family": "amorphous insulators on silicon, germanium and other cubic channels", "design": {"channel": "InGaAs2", "host": "Ti", "guest": "Nb", "share": 0.5, "nitrogen": 0}, "what": "one periodic stack of amorphous Nb₂Ti₂O₉ and InGaAs₂(001), with two interfaces", "formula": "Ga24In24Nb22Ti22As40O111", "method": "A stack is periodic, with two abrupt interfaces on InGaAs₂(001), and has no native oxide, interlayer, hydrogen or fixed charge. Both of the channel's faces end in Ga and In. The insulator has just enough extra anions to take the electrons of the faces' cut bonds. The channel is an unstrained, ordered cell of eight atoms, and not a random alloy. The insulator was melted and quenched between the faces by the learned potential PET-MAD, with every mass set to 25 u, under restraints that keep the channel whole, its back bonds free of anions, the anions apart and the film unpolarised. Then r²SCAN relaxed it for up to about eight steps at one k-point, with the channel's inner planes held, and lined up the two sides by the potentials at their atoms. The insulator's edges are medians over 6 cells of the glass alone, which PET-MAD quenched and r²SCAN relaxed. They are from PBE0 with 1/ε∞ of exact exchange, in one snapshot of PET-MAD's zero-point and 300 K vibrations. The channel's edges are HSE06's at r²SCAN's lattice, with the valence edge raised as spin–orbit coupling raises r²SCAN's. The code is our DFT code, but for the channel's lattice and spin–orbit shift and the glass's ε∞, which are VASP's.", "check_against_measurements": {"summary": "This method failed its check, against internal photoemission from one group on 12 channels and photoemission from seven groups on silicon. Between channels, a change in the insulator's conduction edge over the channel's valence edge was 0.68 eV off (root mean square), where 0.5 was allowed and predicting no change gives 0.70. A change of insulator was 0.69 eV off for electrons, against 0.64, and 0.87 for holes, against 0.92. Without silica, both were about twice as far off as predicting no change. Against internal photoemission, the conduction edges of insulators other than silica lay 0.5 eV too low on silicon, on average, and 0.5 eV too high on germanium. Barriers for holes were 0.7 eV too high on average, and Al₂O₃'s and HfO₂'s on silicon 0.9 to 2.3 eV too high. Nine of the alloy channels weren't compared, SiGe among them. The channel's gap, which the barrier for electrons subtracts, is unchecked, as are the density, the permittivity and the bonds.", "properties": {}}, "caveats": ["The potential feels no long-range field, and it sets where the ions near the interface end up, and so the interface's dipole. Melting eight pairs again in r²SCAN moved their mean barriers by up to 0.7 eV, and the standard errors leave that out.", "A stack has a gap if r²SCAN gives it over 0.3 eV at its one k-point. The others are averaged in, and the mean is unsound if they are the majority.", "By our own rule, a cell is partly crystallised if its cations' strongest Bragg peak is over half a perfect crystal's. Glassy ones have 0.15 to 0.4 of it, and some lie between.", "The hybrid's gaps of these glasses can miss those of real films by about 2 eV either way. Silica's is 9.9 eV against a measured 8.9 (Afanas'ev and Stesmans, 2000)."], "this_stack": {"electron_barrier_ev": 1.403, "hole_barrier_ev": 3.237, "r2scan_gap_at_one_k_point_ev": 1.23}, "mean_of_all_stacks": {"electron_barrier_ev": 1.49, "hole_barrier_ev": 3.151, "percent_with_a_gap": 100.0}, "partly_crystallised": false, "strongest_bragg_peak_of_the_cations": 0.187, "mean_atom_of_the_channel_faces": {"bonds_to_insulator_anions": 2.312, "bonds_to_insulator_cations": 0.25, "bonds_along_the_face": 0.0, "share_with_under_four_bonds": 0.0}, "largest_force_left_ev_angstrom": 0.044, "quench_ps": 13.8, "structure_from_learned_potential": {"lattice_angstrom": [[11.782, 0.0, 0.0], [0.0, 11.782, 0.0], [0.0, 0.0, 34.785]], "sites_fractional": [["Ga", 0.0155, 0.9779, 0.4191], ["In", 0.2091, 0.2226, 0.4223], ["Ga", 0.9558, 0.491, 0.4172], ["In", 0.2676, 0.779, 0.4318], ["Ga", 0.5135, 0.0119, 0.4277], ["In", 0.7548, 0.2559, 0.4222], ["Ga", 0.5344, 0.5312, 0.4182], ["In", 0.7792, 0.7754, 0.4173], ["As", 0.1036, 0.3775, 0.3828], ["As", 0.3867, 0.1351, 0.3852], ["As", 0.133, 0.865, 0.3773], ["As", 0.3815, 0.634, 0.3858], ["As", 0.6163, 0.3754, 0.3799], ["As", 0.8925, 0.1217, 0.3836], ["As", 0.6184, 0.8873, 0.3826], ["As", 0.8807, 0.6317, 0.3725], ["Ga", 0.999, 0.2478, 0.3387], ["In", 0.2596, 0.0072, 0.3395], ["Ga", 0.0071, 0.7519, 0.3363], ["In", 0.2506, 0.5021, 0.3412], ["Ga", 0.4969, 0.2525, 0.3394], ["In", 0.7539, 0.0065, 0.3392], ["Ga", 0.5015, 0.7537, 0.3409], ["In", 0.746, 0.4979, 0.3363], ["As", 0.1151, 0.125, 0.2964], ["As", 0.385, 0.375, 0.2964], ["As", 0.1151, 0.625, 0.2964], ["As", 0.385, 0.875, 0.2964], ["As", 0.6151, 0.125, 0.2964], ["As", 0.885, 0.375, 0.2964], ["As", 0.6151, 0.625, 0.2964], ["As", 0.885, 0.875, 0.2964], ["Ga", 0.0, 0.0, 0.254], ["In", 0.25, 0.25, 0.254], ["Ga", 0.0, 0.5, 0.254], ["In", 0.25, 0.75, 0.254], ["Ga", 0.5, 0.0, 0.254], ["In", 0.75, 0.25, 0.254], ["Ga", 0.5, 0.5, 0.254], ["In", 0.75, 0.75, 0.254], ["As", 0.1151, 0.375, 0.2117], ["As", 0.385, 0.125, 0.2117], ["As", 0.1151, 0.875, 0.2117], ["As", 0.385, 0.625, 0.2117], ["As", 0.6151, 0.375, 0.2117], ["As", 0.885, 0.125, 0.2117], ["As", 0.6151, 0.875, 0.2117], ["As", 0.885, 0.625, 0.2117], ["Ga", 0.0, 0.25, 0.1693], ["In", 0.25, 0.0, 0.1693], ["Ga", 0.0, 0.75, 0.1693], ["In", 0.25, 0.5, 0.1693], ["Ga", 0.5, 0.25, 0.1693], ["In", 0.75, 0.0, 0.1693], ["Ga", 0.5, 0.75, 0.1693], ["In", 0.75, 0.5, 0.1693], ["As", 0.1151, 0.125, 0.127], ["As", 0.385, 0.375, 0.127], ["As", 0.1151, 0.625, 0.127], ["As", 0.385, 0.875, 0.127], ["As", 0.6151, 0.125, 0.127], ["As", 0.885, 0.375, 0.127], ["As", 0.6151, 0.625, 0.127], ["As", 0.885, 0.875, 0.127], ["Ga", 0.0042, 0.9976, 0.087], ["In", 0.2518, 0.2478, 0.0839], ["Ga", 0.998, 0.5037, 0.086], ["In", 0.2566, 0.7427, 0.0848], ["Ga", 0.5045, 0.9997, 0.0857], ["In", 0.7415, 0.2574, 0.084], ["Ga", 0.5006, 0.5004, 0.0834], ["In", 0.7531, 0.7469, 0.0852], ["As", 0.1179, 0.3864, 0.045], ["As", 0.3905, 0.1202, 0.0431], ["As", 0.1407, 0.8919, 0.0482], ["As", 0.3868, 0.6198, 0.039], ["As", 0.6127, 0.3831, 0.0367], ["As", 0.8831, 0.1245, 0.0475], ["As", 0.6258, 0.8799, 0.0452], ["As", 0.89, 0.6283, 0.0417], ["Ga", 0.996, 0.2553, 0.0091], ["In", 0.3006, 0.9752, 0.9938], ["Ga", 0.0133, 0.7751, 0.0117], ["In", 0.2477, 0.4965, 0.9939], ["Ga", 0.4612, 0.2702, 0.0], ["In", 0.7465, 0.0142, 0.0003], ["Ga", 0.5048, 0.7644, 0.0042], ["In", 0.7827, 0.4821, 0.9965], ["O", 0.982, 0.489, 0.7234], ["O", 0.5135, 0.7593, 0.5971], ["Ti", 0.2336, 0.6801, 0.5163], ["O", 0.855, 0.0792, 0.9544], ["O", 0.2754, 0.5426, 0.9332], ["Ti", 0.7751, 0.5489, 0.85], ["Ti", 0.5663, 0.1568, 0.6204], ["Nb", 0.9919, 0.0152, 0.9579], ["O", 0.6886, 0.7101, 0.7488], ["O", 0.0803, 0.1614, 0.9726], ["O", 0.6829, 0.559, 0.8094], ["Ti", 0.7884, 0.2542, 0.867], ["Nb", 0.8792, 0.0211, 0.8067], ["Nb", 0.228, 0.3195, 0.7448], ["Nb", 0.018, 0.7883, 0.5643], ["O", 0.8588, 0.8241, 0.6938], ["O", 0.4766, 0.8288, 0.6807], ["Ti", 0.7609, 0.8415, 0.7341], ["O", 0.1539, 0.9346, 0.9605], ["O", 0.5293, 0.2085, 0.518], ["Nb", 0.2987, 0.5759, 0.8036], ["O", 0.4192, 0.9051, 0.5437], ["O", 0.3734, 0.2951, 0.722], ["O", 0.7038, 0.2069, 0.9059], ["O", 0.8395, 0.5117, 0.9409], ["O", 0.2717, 0.7775, 0.9163], ["Ti", 0.9693, 0.3158, 0.5947], ["Nb", 0.8451, 0.3737, 0.5038], ["O", 0.8538, 0.3409, 0.772], ["O", 0.0603, 0.7354, 0.8828], ["Nb", 0.9688, 0.3696, 0.6799], ["O", 0.3048, 0.1126, 0.953], ["O", 0.1858, 0.2629, 0.4823], ["O", 0.169, 0.7457, 0.5598], ["O", 0.8181, 0.3491, 0.6926], ["O", 0.2855, 0.4507, 0.7708], ["Ti", 0.0319, 0.1015, 0.6755], ["Ti", 0.4832, 0.9104, 0.7236], ["Ti", 0.1261, 0.8082, 0.9306], ["O", 0.0967, 0.3574, 0.5697], ["O", 0.5559, 0.2302, 0.6691], ["Ti", 0.9721, 0.7241, 0.477], ["O", 0.8528, 0.4016, 0.4433], ["Ti", 0.0268, 0.608, 0.8509], ["O", 0.0263, 0.0445, 0.7903], ["O", 0.8752, 0.6742, 0.8587], ["O", 0.5348, 0.9969, 0.4832], ["O", 0.4837, 0.6588, 0.9061], ["Nb", 0.5013, 0.1977, 0.7181], ["O", 0.7962, 0.1149, 0.769], ["O", 0.3198, 0.9429, 0.751], ["O", 0.6372, 0.9337, 0.7265], ["Nb", 0.3803, 0.2064, 0.541], ["O", 0.9578, 0.2003, 0.7142], ["Ti", 0.9052, 0.8126, 0.884], ["O", 0.6139, 0.6979, 0.971], ["O", 0.9523, 0.7607, 0.614], ["O", 0.8687, 0.9127, 0.8491], ["O", 0.8201, 0.414, 0.87], ["O", 0.0099, 0.0893, 0.5137], ["O", 0.5942, 0.7114, 0.5179], ["O", 0.4592, 0.5869, 0.7985], ["Nb", 0.1593, 0.3811, 0.5188], ["O", 0.6325, 0.1297, 0.4401], ["O", 0.3725, 0.924, 0.4409], ["O", 0.12, 0.0766, 0.4439], ["O", 0.927, 0.0075, 0.6599], ["O", 0.7568, 0.0564, 0.5226], ["O", 0.7582, 0.5046, 0.5119], ["O", 0.288, 0.515, 0.8612], ["Ti", 0.6448, 0.1601, 0.791], ["Nb", 0.891, 0.0258, 0.5473], ["O", 0.1508, 0.0841, 0.6406], ["O", 0.4767, 0.803, 0.7661], ["O", 0.3537, 0.7617, 0.4928], ["O", 0.0052, 0.3898, 0.5], ["O", 0.1999, 0.5271, 0.5063], ["Nb", 0.559, 0.9492, 0.8537], ["O", 0.311, 0.3255, 0.9862], ["Nb", 0.1707, 0.0218, 0.7626], ["O", 0.6134, 0.7851, 0.8291], ["O", 0.6756, 0.2604, 0.828], ["O", 0.5571, 0.9973, 0.6253], ["O", 0.9958, 0.5982, 0.4524], ["O", 0.3275, 0.7203, 0.8416], ["O", 0.1075, 0.3968, 0.9467], ["Ti", 0.6328, 0.1191, 0.4939], ["O", 0.1416, 0.743, 0.4766], ["O", 0.5886, 0.8614, 0.8994], ["O", 0.9247, 0.2645, 0.9055], ["O", 0.2492, 0.2943, 0.9026], ["O", 0.0513, 0.4849, 0.8839], ["O", 0.5103, 0.2651, 0.9511], ["O", 0.2074, 0.9446, 0.5029], ["Nb", 0.3397, 0.6549, 0.8928], ["O", 0.9549, 0.4385, 0.6323], ["O", 0.756, 0.2522, 0.4865], ["O", 0.2756, 0.6985, 0.7706], ["O", 0.8015, 0.7067, 0.4739], ["Nb", 0.8581, 0.8674, 0.6403], ["O", 0.3989, 0.8437, 0.9802], ["O", 0.6122, 0.0554, 0.9662], ["O", 0.9768, 0.6745, 0.5292], ["O", 0.4503, 0.0558, 0.7048], ["Ti", 0.8164, 0.2421, 0.7338], ["O", 0.0038, 0.2428, 0.6458], ["O", 0.2157, 0.1389, 0.554], ["O", 0.9208, 0.5334, 0.8141], ["O", 0.6557, 0.2397, 0.7387], ["O", 0.7968, 0.7888, 0.921], ["Nb", 0.6473, 0.7254, 0.9195], ["O", 0.3187, 0.3486, 0.5383], ["O", 0.9995, 0.9177, 0.9141], ["Ti", 0.5584, 0.8535, 0.6359], ["Ti", 0.1576, 0.0866, 0.4981], ["Nb", 0.3273, 0.8367, 0.7953], ["Nb", 0.6669, 0.6105, 0.4843], ["O", 0.1389, 0.3415, 0.7031], ["Nb", 0.9469, 0.4017, 0.9263], ["Ti", 0.2253, 0.2332, 0.9519], ["O", 0.1068, 0.0142, 0.7153], ["O", 0.6842, 0.601, 0.8891], ["Ti", 0.1162, 0.0844, 0.5904], ["O", 0.904, 0.3481, 0.9807], ["O", 0.0964, 0.3512, 0.783], ["Ti", 0.3659, 0.9475, 0.4946], ["O", 0.3582, 0.6381, 0.5512], ["O", 0.2263, 0.1692, 0.7672], ["O", 0.8696, 0.1421, 0.8426], ["O", 0.502, 0.1475, 0.7747], ["O", 0.7084, 0.8171, 0.6398], ["O", 0.4329, 0.186, 0.5898], ["Ti", 0.201, 0.4365, 0.9014], ["O", 0.6638, 0.021, 0.8208], ["O", 0.8342, 0.9584, 0.594], ["O", 0.6473, 0.6421, 0.4287], ["O", 0.1289, 0.5954, 0.8141], ["O", 0.5493, 0.5072, 0.4712], ["O", 0.4194, 0.9253, 0.8309], ["O", 0.9279, 0.8791, 0.5274], ["O", 0.9384, 0.8572, 0.4427], ["O", 0.0804, 0.7141, 0.9675], ["O", 0.3389, 0.1059, 0.4966], ["O", 0.5181, 0.0706, 0.8842], ["Nb", 0.5916, 0.6834, 0.7912], ["Ti", 0.5781, 0.1475, 0.928], ["O", 0.9729, 0.1507, 0.5824], ["Nb", 0.9739, 0.4414, 0.7739], ["O", 0.6855, 0.1913, 0.5992], ["O", 0.1862, 0.9043, 0.8037], ["O", 0.0674, 0.9454, 0.5786], ["Nb", 0.4618, 0.7515, 0.5464], ["O", 0.8408, 0.891, 0.7738], ["O", 0.9328, 0.9052, 0.9922], ["O", 0.8634, 0.34, 0.5571]]}, "structure_after_r2scan": {"lattice_angstrom": [[11.782, 0.0, 0.0], [0.0, 11.782, 0.0], [0.0, 0.0, 34.785]], "sites_fractional": [["Ga", 0.0087, 0.9739, 0.4178], ["In", 0.2068, 0.2215, 0.4204], ["Ga", 0.9486, 0.49, 0.4192], ["In", 0.2558, 0.7718, 0.4331], ["Ga", 0.5067, 0.0049, 0.4266], ["In", 0.748, 0.2479, 0.4215], ["Ga", 0.5299, 0.5272, 0.4169], ["In", 0.7704, 0.7694, 0.4165], ["As", 0.0995, 0.3788, 0.3834], ["As", 0.3836, 0.1331, 0.3849], ["As", 0.129, 0.8605, 0.3773], ["As", 0.3776, 0.633, 0.3859], ["As", 0.6121, 0.3709, 0.3797], ["As", 0.8898, 0.1199, 0.3831], ["As", 0.6132, 0.8827, 0.3817], ["As", 0.8791, 0.6287, 0.3727], ["Ga", 0.9974, 0.2478, 0.3388], ["In", 0.2564, 0.0038, 0.3397], ["Ga", 0.0039, 0.7489, 0.3362], ["In", 0.2489, 0.5007, 0.3415], ["Ga", 0.495, 0.2491, 0.3387], ["In", 0.751, 0.0032, 0.3392], ["Ga", 0.498, 0.7503, 0.3405], ["In", 0.7437, 0.495, 0.3367], ["As", 0.1151, 0.125, 0.2964], ["As", 0.385, 0.375, 0.2964], ["As", 0.1151, 0.625, 0.2964], ["As", 0.385, 0.875, 0.2964], ["As", 0.6151, 0.125, 0.2964], ["As", 0.885, 0.375, 0.2964], ["As", 0.6151, 0.625, 0.2964], ["As", 0.885, 0.875, 0.2964], ["Ga", 0.0, 0.0, 0.254], ["In", 0.25, 0.25, 0.254], ["Ga", 0.0, 0.5, 0.254], ["In", 0.25, 0.75, 0.254], ["Ga", 0.5, 0.0, 0.254], ["In", 0.75, 0.25, 0.254], ["Ga", 0.5, 0.5, 0.254], ["In", 0.75, 0.75, 0.254], ["As", 0.1151, 0.375, 0.2117], ["As", 0.385, 0.125, 0.2117], ["As", 0.1151, 0.875, 0.2117], ["As", 0.385, 0.625, 0.2117], ["As", 0.6151, 0.375, 0.2117], ["As", 0.885, 0.125, 0.2117], ["As", 0.6151, 0.875, 0.2117], ["As", 0.885, 0.625, 0.2117], ["Ga", 0.0, 0.25, 0.1693], ["In", 0.25, 0.0, 0.1693], ["Ga", 0.0, 0.75, 0.1693], ["In", 0.25, 0.5, 0.1693], ["Ga", 0.5, 0.25, 0.1693], ["In", 0.75, 0.0, 0.1693], ["Ga", 0.5, 0.75, 0.1693], ["In", 0.75, 0.5, 0.1693], ["As", 0.1151, 0.125, 0.127], ["As", 0.385, 0.375, 0.127], ["As", 0.1151, 0.625, 0.127], ["As", 0.385, 0.875, 0.127], ["As", 0.6151, 0.125, 0.127], ["As", 0.885, 0.375, 0.127], ["As", 0.6151, 0.625, 0.127], ["As", 0.885, 0.875, 0.127], ["Ga", 0.0041, 0.9965, 0.0863], ["In", 0.2511, 0.248, 0.0838], ["Ga", 0.9986, 0.5022, 0.0856], ["In", 0.2574, 0.7418, 0.0848], ["Ga", 0.5032, 0.9998, 0.0851], ["In", 0.7418, 0.2565, 0.084], ["Ga", 0.5018, 0.4983, 0.0831], ["In", 0.7527, 0.7466, 0.0849], ["As", 0.1121, 0.38, 0.043], ["As", 0.3835, 0.1151, 0.042], ["As", 0.1386, 0.8874, 0.0467], ["As", 0.3844, 0.6146, 0.0384], ["As", 0.6097, 0.3777, 0.0358], ["As", 0.8775, 0.1184, 0.0466], ["As", 0.6207, 0.8755, 0.0441], ["As", 0.8881, 0.624, 0.0411], ["Ga", 0.9905, 0.2457, 0.0073], ["In", 0.2911, 0.967, 0.9924], ["Ga", 0.0109, 0.7682, 0.0106], ["In", 0.2458, 0.4893, 0.9935], ["Ga", 0.4565, 0.2634, 0.9989], ["In", 0.739, 0.0101, 0.9989], ["Ga", 0.4958, 0.7615, 0.0034], ["In", 0.7796, 0.4763, 0.9968], ["O", 0.9836, 0.4739, 0.7242], ["O", 0.484, 0.7415, 0.5976], ["Ti", 0.2106, 0.6703, 0.5172], ["O", 0.8478, 0.0687, 0.9526], ["O", 0.2649, 0.5306, 0.9312], ["Ti", 0.7608, 0.5277, 0.8517], ["Ti", 0.5486, 0.1321, 0.6197], ["Nb", 0.9849, 0.005, 0.9562], ["O", 0.6746, 0.6922, 0.7508], ["O", 0.0754, 0.151, 0.9714], ["O", 0.6626, 0.5424, 0.8124], ["Ti", 0.7831, 0.2335, 0.8688], ["Nb", 0.8745, 0.0075, 0.805], ["Nb", 0.219, 0.2984, 0.74], ["Nb", 0.993, 0.7842, 0.5657], ["O", 0.8358, 0.8001, 0.6917], ["O", 0.4661, 0.8055, 0.6813], ["Ti", 0.7452, 0.8227, 0.7341], ["O", 0.1481, 0.9291, 0.9554], ["O", 0.521, 0.1991, 0.5166], ["Nb", 0.2826, 0.5543, 0.8006], ["O", 0.4108, 0.8944, 0.5424], ["O", 0.3686, 0.2811, 0.7191], ["O", 0.6924, 0.1778, 0.9041], ["O", 0.8364, 0.5072, 0.9414], ["O", 0.2629, 0.7674, 0.9124], ["Ti", 0.9547, 0.3034, 0.5938], ["Nb", 0.8364, 0.3646, 0.5024], ["O", 0.8581, 0.3333, 0.772], ["O", 0.0501, 0.7179, 0.8793], ["Nb", 0.9609, 0.357, 0.6793], ["O", 0.3046, 0.1051, 0.9515], ["O", 0.1842, 0.2571, 0.4805], ["O", 0.1446, 0.7345, 0.5592], ["O", 0.8126, 0.3453, 0.6942], ["O", 0.2722, 0.4316, 0.7669], ["Ti", 0.0091, 0.0852, 0.673], ["Ti", 0.468, 0.8905, 0.7233], ["Ti", 0.1169, 0.7998, 0.9275], ["O", 0.0848, 0.3387, 0.5697], ["O", 0.552, 0.2041, 0.6687], ["Ti", 0.9524, 0.7293, 0.4792], ["O", 0.8471, 0.392, 0.4428], ["Ti", 0.0097, 0.588, 0.8483], ["O", 0.019, 0.0335, 0.7872], ["O", 0.8628, 0.654, 0.859], ["O", 0.5284, 0.9876, 0.4821], ["O", 0.4712, 0.6489, 0.9009], ["Nb", 0.4961, 0.183, 0.7183], ["O", 0.787, 0.1042, 0.7696], ["O", 0.3026, 0.9165, 0.7465], ["O", 0.6232, 0.915, 0.7275], ["Nb", 0.3721, 0.1982, 0.5392], ["O", 0.9455, 0.1859, 0.7126], ["Ti", 0.8964, 0.7965, 0.8823], ["O", 0.6011, 0.6931, 0.9687], ["O", 0.9491, 0.7398, 0.6183], ["O", 0.8669, 0.8907, 0.8447], ["O", 0.8022, 0.3954, 0.8758], ["O", 0.002, 0.0868, 0.5086], ["O", 0.5768, 0.6965, 0.5197], ["O", 0.4411, 0.5663, 0.7971], ["Nb", 0.1505, 0.3673, 0.519], ["O", 0.6264, 0.1214, 0.4396], ["O", 0.3709, 0.911, 0.4399], ["O", 0.1174, 0.0745, 0.4408], ["O", 0.9013, 0.9924, 0.656], ["O", 0.7537, 0.0409, 0.5192], ["O", 0.7526, 0.4991, 0.5098], ["O", 0.2621, 0.5038, 0.8582], ["Ti", 0.638, 0.1488, 0.792], ["Nb", 0.8931, 0.0152, 0.541], ["O", 0.1301, 0.0742, 0.6398], ["O", 0.4581, 0.7818, 0.7656], ["O", 0.3366, 0.7537, 0.4933], ["O", 0.996, 0.3689, 0.4998], ["O", 0.1781, 0.5151, 0.5066], ["Nb", 0.5372, 0.9408, 0.8527], ["O", 0.307, 0.3194, 0.9834], ["Nb", 0.1569, 0.9985, 0.7568], ["O", 0.5915, 0.7713, 0.8288], ["O", 0.6736, 0.2495, 0.8279], ["O", 0.5191, 0.976, 0.6252], ["O", 0.9668, 0.5966, 0.4567], ["O", 0.3068, 0.7029, 0.8383], ["O", 0.0927, 0.3865, 0.9448], ["Ti", 0.6262, 0.1086, 0.493], ["O", 0.125, 0.7324, 0.4766], ["O", 0.5714, 0.8559, 0.8978], ["O", 0.917, 0.2464, 0.9047], ["O", 0.2379, 0.283, 0.9019], ["O", 0.0348, 0.4691, 0.8819], ["O", 0.5092, 0.257, 0.9502], ["O", 0.2, 0.9368, 0.4976], ["Nb", 0.325, 0.6409, 0.8906], ["O", 0.9495, 0.426, 0.6317], ["O", 0.747, 0.2433, 0.486], ["O", 0.2547, 0.6762, 0.7686], ["O", 0.7811, 0.717, 0.4753], ["Nb", 0.8463, 0.8458, 0.6393], ["O", 0.3916, 0.8377, 0.9773], ["O", 0.6004, 0.0408, 0.9644], ["O", 0.9448, 0.6724, 0.5326], ["O", 0.4419, 0.0398, 0.7069], ["Ti", 0.8104, 0.2367, 0.7359], ["O", 0.9754, 0.2267, 0.6439], ["O", 0.2056, 0.1345, 0.5507], ["O", 0.8988, 0.5062, 0.8169], ["O", 0.6491, 0.2303, 0.7389], ["O", 0.7816, 0.7811, 0.9172], ["Nb", 0.6316, 0.7182, 0.9176], ["O", 0.3113, 0.3415, 0.5379], ["O", 0.9877, 0.9021, 0.9124], ["Ti", 0.5385, 0.8334, 0.635], ["Ti", 0.1554, 0.0794, 0.4946], ["Nb", 0.3105, 0.8161, 0.7941], ["Nb", 0.6581, 0.6053, 0.4844], ["O", 0.1319, 0.3204, 0.6977], ["Nb", 0.9314, 0.3885, 0.9253], ["Ti", 0.2201, 0.2224, 0.9514], ["O", 0.0827, 0.988, 0.7114], ["O", 0.6748, 0.5895, 0.8903], ["Ti", 0.1079, 0.0759, 0.5881], ["O", 0.8922, 0.3345, 0.9791], ["O", 0.0913, 0.3223, 0.7786], ["Ti", 0.3613, 0.9363, 0.4933], ["O", 0.3372, 0.6238, 0.5496], ["O", 0.2187, 0.1438, 0.7581], ["O", 0.863, 0.122, 0.8423], ["O", 0.4942, 0.1395, 0.7748], ["O", 0.6933, 0.8127, 0.6327], ["O", 0.421, 0.1733, 0.5882], ["Ti", 0.1848, 0.4234, 0.901], ["O", 0.6483, 0.0073, 0.8211], ["O", 0.8599, 0.9083, 0.5846], ["O", 0.6475, 0.631, 0.428], ["O", 0.0975, 0.5513, 0.8053], ["O", 0.5396, 0.5057, 0.47], ["O", 0.3987, 0.9126, 0.8279], ["O", 0.9422, 0.8741, 0.5188], ["O", 0.9284, 0.8535, 0.4407], ["O", 0.0735, 0.7088, 0.9652], ["O", 0.3327, 0.0963, 0.4949], ["O", 0.4949, 0.0629, 0.8822], ["Nb", 0.5753, 0.6653, 0.7923], ["Ti", 0.5613, 0.1325, 0.927], ["O", 0.9605, 0.1331, 0.5793], ["Nb", 0.9846, 0.4352, 0.7754], ["O", 0.6695, 0.1473, 0.5967], ["O", 0.1682, 0.8841, 0.7989], ["O", 0.0748, 0.9385, 0.5737], ["Nb", 0.4419, 0.7371, 0.5456], ["O", 0.8318, 0.8813, 0.7704], ["O", 0.9304, 0.8985, 0.9915], ["O", 0.8499, 0.33, 0.5566]]}, "definitions": "The barrier for holes is the channel's valence edge less the insulator's, and that for electrons is the insulator's conduction edge less the channel's. By our own rule, the glass's valence edge passes over one filled level for every 20 anions, which in oxides usually puts it 0.2 to 0.7 eV under the highest, and with nitrogen can put it further. Its conduction edge passes over up to as many empty levels that are spread over fewer than ten atoms.", "run_times": ["r²SCAN and HSE06 on the channel's crystal in our DFT code (8 atoms): 279 s on 16 vCPUs (AMD EPYC).", "melt, quench and vibrations of the glass with PET-MAD, 6 runs (104 atoms): 1,582 to 1,771 s each on 4 vCPUs (AMD EPYC).", "r²SCAN relaxation of the glass in our DFT code, 6 runs (104 atoms): 267 to 966 s each on 16 vCPUs (AMD EPYC, Intel Xeon).", "levels of the glass in our DFT code, once with HSE06 and twice with dielectric-dependent PBE0, 6 runs (104 atoms): 393 to 732 s each on 16 vCPUs (AMD EPYC, Intel Xeon).", "melt and quench of the insulator on the channel with PET-MAD, 10 runs (243 atoms): 1,373 to 2,457 s each on 16 vCPUs (AMD EPYC).", "r²SCAN relaxation of the stack in our DFT code, 10 runs (243 atoms): 289 to 676 s each on 16 vCPUs (AMD EPYC, Intel Xeon)."]}